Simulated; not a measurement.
{"film": "amorphous InGaZnO₄ of low density (4.75 g/cm³)", "defect": "one added Cl", "series": "Added Cl atoms in amorphous InGaZnO₄ of low density (4.75 g/cm³), from site to site", "method": "Plane-wave PAW DFT in our DFT code, at the one k-point (¼, ¼, ¼) and at the film's own fixed lattice. r²SCAN found the structures, with the middle of a smooth cutoff at 330 eV in the searches and then at 540 eV. HSE06, DD-PBE0 and HISS are single points at those structures, at 510 eV. DD-PBE0 has 1/ε∞ = 0.337 of exact exchange, by the film's calculated ε∞, and HISS is a double range-separated hybrid. An even number of electrons was relaxed without spin, and then tested for a lower magnetic state in r²SCAN, but not in the hybrids. \"HSE06, relaxed\" is no single point, but has each structure converged again in HSE06. At each charge DFT relaxed starting structures about the site. Where a first round of those gave a form of the wanted sort, with an even number of electrons, a learned potential proposed more. The lowest form of that sort was taken, which needn't be the lowest in the cell. Where hops were searched, it then settled, step by step, into any lower minimum that it reaches with its charge kept, either over less than 0.2 eV or, if that minimum is no hop away, by a way no higher than its lowest hop. The film wasn't annealed about it. Only the ion Cl⁻ was searched, between the film's atoms or in the place of an O that it pushes out. The first starts lay within about 3.5 Å of the chosen O, and were followed wherever they relaxed to. A formation energy has the Fermi level at the same method's conduction edge, counts Cl from ½Cl₂ at rest, and has Kumagai and Oba's correction for a charge's images. The edges are from a 2×2×2 mesh through Γ. Electrons that spread over more than a quarter of the atoms are the band's, and give no value. Atoms' charges and spins, lengths and harmonic wavenumbers are r²SCAN's, the last with all but the defect's own atoms held. A free energy adds the ideal gases, those atoms' modes and an O₂'s spin states, less the chosen O's three modes for each O of the film that those atoms include or replace, and no other change in the film's vibrations or edges. To see whether the glass itself had relaxed, each of r²SCAN's forms was undone and relaxed, which can miss a gain. A form one hop away wasn't, and may include one. It's the end of a hop that was recorded, and others may end lower. In, Ga and Zn count as bonded to O, F or N within 2.65, 2.35 and 2.5 Å, and to Cl within 0.35 more. Two anions are bonded within 2.1 Å, or 2.3 with Cl. A metal's count of O leaves out an added O₂. Its bond to O is broken or made if it passes that length by 0.15 Å on both sides. Coordinates are in Å from the middle of the defect's anions, or from the O that has most of a lone hole, as are a form's distances to the chosen site and to other forms. The film's change leaves out any atom that is added or taken out, with its bonds.", "film's_making": "The film is modelled by 8 cubic, periodic and stoichiometric cells of 168 atoms, with no surface and no hydrogen of their own. A learned potential cooled each from a melt, at 10 K/ps from 1,900 to 700 K, in a swollen box that it then released, which left it less dense, with wider voids. r²SCAN relaxed the cells to zero pressure, though a cube keeps a shear stress of about 1 GPa, and aged them: it put a vacancy (neutral, and +2) or a proton at each O, or a hydride beside each metal atom, relaxed, undid that and relaxed again, and kept any form that was over 0.04 eV lower with no O–O or metal–metal bond. A wider search can still find lower ones. A sputtered or ALD film isn't made so, and its structure may differ.", "known_errors": "At 30 sites of ten such defects in three compositions, r²SCAN's search was repeated with up to twice the starts and other random shakes. Of their 55 forms, 51 kept their energy within 0.05 eV. The other four differed by 0.3 to 0.5 eV (20 to 35% of r²SCAN's mean gap), two each way, so a search can miss a lower form. In cells four times as large, relaxed again in r²SCAN at the lower cutoff and with no new search, 55 formation energies moved by 0.13 eV, and 39 levels by 0.12 (root mean squares; both about 9% of that gap). Those of charged added O, of two holes and of two trapped electrons moved by up to 0.5. At the same structures, 16 r²SCAN levels differed in VASP by 0.04 eV, and 47 formation energies by 0.08 (root mean squares; 3 and 6% of that gap).", "lab_check": "No energy or level of this defect in an amorphous film was compared with a measurement, so those and their trends with composition are unchecked. In crystals, the enthalpies of making ZnCl₂, GaCl₃ and InCl₃ from their metals' oxides and Cl₂, with O₂ given off, were compared with measured ones, at 298 K and with r²SCAN's harmonic modes. HSE06's were 0.06 eV off for each Cl (a root mean square; 25% of these small enthalpies), within our bar of 0.2 eV, r²SCAN's 28%, DD-PBE0's 24% and HISS's 9%. HSE06's changes between metals were off by 12% of the measured changes, within our bar of 50%. None has dispersion, which would lower these open crystals, so errors may cancel there. HSE06's gap of amorphous InGaZnO₄ is 21% under measured ones, and DD-PBE0's and HISS's are 8 to 9% over.", "cell": {"atoms": "In24 Ga24 Zn24 O96", "side_Å": 13.98, "film's_density_g/cm³": 4.75}, "site": "cell 8, site 99, an O that was chosen at random, apart from its cell's others", "cell's_gap_eV": {"r²SCAN": 1.48, "HSE06": 2.58, "DD-PBE0": 4.12, "HISS": 3.45, "HSE06, relaxed": 2.63}, "calculated_static_permittivity_in_the_correction": 8.0, "charges": [{"charge": "−1", "starting_structures": "45", "it_is": "a chloride ion", "its_anions": [{"atom": "Cl", "its_metals_(and_how_many_O_each_has)": "In at 2.60 Å (5 O), Zn at 2.71 Å (4 O)", "Bader_charge_e": -0.69}], "from_the_chosen_site_Å": 4.82, "film's_change": {"furthest_move": "O by 0.35 Å"}, "atoms_within_3.5_Å_xyz": "Cl 0.00 0.00 0.00; In 0.11 -2.48 -0.76; Zn -0.10 -1.43 2.30; Ga -2.03 -0.91 -1.91; O -0.20 0.39 2.94; O -0.39 -1.41 -2.69; O 2.18 -2.16 -0.73; O -2.24 0.94 -2.07; O -2.17 -2.26 -0.68; Zn 1.94 2.38 -1.09; O 0.26 3.20 -0.74; O -0.14 -3.05 1.26; O 1.91 -1.18 2.49; In -0.80 2.42 -2.35", "its_own_atoms'_wavenumbers_cm⁻¹": [217, 164, 97], "formation_energy_eV": {"r²SCAN": -1.58, "HSE06": -1.47, "DD-PBE0": -2.16, "HISS": -1.9, "HSE06, relaxed": -1.51}, "of_which_the_images'_correction_in_r²SCAN_eV": 0.17, "to_add_for_a_free_energy_eV": {"against": "1 bar of Cl₂", "100 °C": 0.32}}], "notes": ["At charge −1, this is the form into which it settled while its hops were searched, 0.04 eV under the first search's lowest in r²SCAN."], "note_on_the_runs": "A run of rough relaxations has up to four, with the time of all and the steps of the longest.", "run_times": ["rough r²SCAN relaxations of a search, in our DFT code, 14 runs (168 to 169 atoms): 114 to 2,039 s each on 4 vCPUs (AMD EPYC, AMD EPYC 9755, Intel Xeon).", "relaxations with a learned potential, and not DFT (169 atoms): 9 s on one shared H100.", "r²SCAN relaxation and single point, in our DFT code, 4 runs (168 to 169 atoms): 263 to 823 s each on 8 vCPUs (AMD EPYC, AMD EPYC 9755, Intel Xeon).", "single points in HSE06, DD-PBE0, HISS, with the search for lower states, in our DFT code, 2 runs (169 atoms): 49 to 57 s each on one H100.", "HSE06 relaxation and single point, in our DFT code, 2 runs (169 atoms): 25 s each on one H100.", "r²SCAN force constants by finite differences, in our DFT code, 3 runs (168 to 169 atoms): 281 to 474 s each on 8 vCPUs (AMD EPYC 9755, Intel Xeon).", "the molecule Cl₂ in each method, with its modes, in our DFT code (2 atoms): 190 s on 8 vCPUs (Intel Xeon).", "rough r²SCAN relaxations of a search, in our DFT code (168 atoms): 61 s on 8 vCPUs (AMD EPYC).", "single points in HSE06, DD-PBE0, HISS, with the search for lower states, in our DFT code (168 atoms): 52 s on one H200.", "HSE06 relaxation and single point, in our DFT code (168 atoms): 23 s on one H200.", "single points in r²SCAN, HSE06, DD-PBE0, HISS, with the search for lower states, in our DFT code (168 atoms): 151 s on one H200.", "single points in HSE06, with the search for lower states, in our DFT code (168 atoms): 49 s on one H200."]}